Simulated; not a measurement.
{"formula": "RhPt6Zn", "space_group": "P4/mmm", "property": "plasma frequency and Fermi velocity", "method": {"name": "r²SCAN", "program": "The DFT code and BoltzTraP2 26.3.1", "known_error": "In our tests on 28 metals, its plasma frequencies missed the measured ones by 13% in the median and were mostly too high, most of all in the magnets Fe and FeSn, at 1.7 and 2.6 times the measured."}, "notes": ["BoltzTraP2 interpolated the bands from 2795 irreducible k-points. The sums over the Fermi surface are at 300 K, without spin–orbit coupling. The plasma frequency is Drude's, unscreened. All electrons are taken to have one mean free path λ, which isn't calculated. Correlations that make electrons heavier are left out.", "These are the figures of the magnetic order that is given, and can change much with that order.", "The remaining notes are on the crystal's structure and ground state.", "The magnetic orders were compared without spin–orbit coupling, which is strong on Rh, and can change which is lowest.", "r²SCAN can give a metal moments that are too large, or that the real one lacks, and can choose the wrong order."], "structure": {"cell": {"a": 5.525, "c": 3.904}, "sites": [["Rh", "1a", 0, 0, 0], ["Pt", "2f", 0, 0.5, 0], ["Pt", "4k", 0.2505, 0.2505, 0.5], ["Zn", "1c", 0.5, 0.5, 0]], "relaxed_in": "r²SCAN", "starting_structure": "a calculated one from the Alexandria database"}, "values": {"plasma_frequency_eV": 5.75, "rms_fermi_velocity_1e5_m_per_s": 4.11, "resistivity_times_mean_free_path_1e-16_ohm_m2": 7.2, "lowest_plasma_frequency_eV": 5.68, "highest_plasma_frequency_eV": 5.79, "resistivity_times_mean_free_path_along_best_axis_1e-16_ohm_m2": 7.14, "resistivity_times_mean_free_path_along_worst_axis_1e-16_ohm_m2": 7.22, "spin_polarisation_of_current_percent": 17}, "ground_state": {"method": "r²SCAN", "program": "dft", "energy_above_hull_meV_per_atom": 21, "magnetic_order": "ferromagnetic"}, "notes_on_the_results": {"notes": ["The plasma frequency is 5.79 eV in the ab plane and 5.68 along c, with a root mean square of 5.75.", "The resistivity times λ is 7.22 × 10⁻¹⁶ Ω m² in the ab plane and 7.14 along c, with a harmonic mean of 7.20.", "The mean plasma frequency is 4.41 eV for the majority spin and 3.70 eV for the minority spin, which add in squares. In these sums the two spins have 0.46 and 0.66 states per eV and atom, with root-mean-square velocities of 4.91 and 3.44 × 10⁵ m/s. With one relaxation time, the current's spin polarisation is 17%, in favour of the majority spin."]}, "run_times": {"this_property": ["r²SCAN single point with band energies, 16 runs (8 atoms, 784 k-points, spin-polarised): from 13 s (bands at 70 k-points) to 61 s (bands at 320 k-points) on 16 vCPUs (Intel Xeon), summing to 8.7 min.", "BoltzTraP2, band interpolation and Boltzmann transport, 5 runs (8 atoms): from 20 s (20 bands, 180 irreducible k-points) to 75 s (20 bands, 2,795 irreducible k-points) on 4 vCPUs (Intel Xeon), summing to 2.7 min.", "Together these used 2.5 vCPU-hours."]}}